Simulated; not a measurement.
{"material": "amorphous In₆₃Ga₂₇Zn₁₀ oxide", "nominal_atomic_percent": {"Ga": 11.02, "In": 25.71, "O": 59.18, "Zn": 4.08}, "how_its_cells_were_made": "The learned potential PET-MAD-S 1.6 cooled 6 melts of about 100 atoms (starting temperature 3100 to 3700 K) at 68 to 81 K/ps, with its pressure corrected to DFT's, to 45% of their starting temperature, and then to 300 K in a few ps. VASP, in r²SCAN+rVV10 without spin, then relaxed each glass's atoms and volume at 0 K. Springs kept the hot anions from pairing. So fast a quench leaves more disorder than a real glass has, and the composition may really crystallise or unmix.", "cell": "Number 4 of 6. One cell's values scatter about the glass's.", "atoms_in_the_cell": {"Ga": 11, "In": 25, "O": 58, "Zn": 4}, "structure": {"method": "A learned potential's quench, last relaxed in r²SCAN+rVV10 by our DFT code.", "cubic_cell_side_angstrom": 10.774, "positions_angstrom": {"Ga": [[1.6, 2.67, 1.69], [9.15, 8.23, 10.5], [3.91, 10.5, 7.98], [9.68, 2.74, 1.09], [7.88, 7.46, 5.03], [1.39, 10.25, 0.69], [6.54, 8.49, 1.85], [7.25, 2.65, 9.96], [3.63, 4.06, 3.32], [10.26, 8.41, 2.91], [4.49, 1.64, 10.34]], "In": [[6.92, 1.74, 6.84], [9.12, 10.31, 5.92], [2.05, 6.3, 2.09], [10.03, 3.87, 7.51], [9.75, 0.47, 9.15], [10.57, 5.5, 10.24], [1.94, 8.72, 5.14], [4.61, 7.11, 3.9], [7.87, 6.38, 8.28], [6.97, 4.69, 5.48], [8.51, 5.76, 2.36], [9.2, 2.58, 4.32], [2.24, 4.35, 5.91], [4.95, 4.16, 8.0], [1.92, 2.67, 9.13], [1.14, 0.86, 6.76], [6.77, 9.89, 9.41], [4.36, 7.29, 7.44], [4.07, 1.58, 5.33], [4.04, 8.09, 10.58], [0.93, 8.56, 8.28], [3.99, 10.6, 2.45], [6.33, 2.43, 2.37], [0.75, 0.47, 3.52], [5.38, 5.3, 0.89]], "O": [[3.19, 0.7, 9.42], [6.49, 6.44, 4.41], [5.39, 0.98, 3.76], [1.03, 4.57, 8.71], [0.2, 4.49, 5.71], [7.46, 9.07, 5.63], [9.67, 7.45, 1.32], [7.54, 7.87, 9.58], [10.56, 9.51, 4.49], [2.76, 2.82, 4.32], [3.07, 5.57, 4.23], [7.92, 9.37, 2.73], [0.7, 2.6, 0.11], [3.35, 5.33, 7.37], [2.77, 7.73, 8.86], [2.88, 9.28, 1.1], [8.93, 2.06, 10.3], [2.07, 0.89, 1.81], [0.94, 7.46, 6.45], [5.29, 9.01, 3.19], [0.07, 2.01, 8.16], [1.58, 6.28, 0.13], [8.96, 4.81, 9.03], [7.85, 0.96, 5.01], [1.23, 7.7, 3.3], [9.34, 7.01, 3.92], [6.05, 5.93, 7.31], [2.38, 9.99, 7.07], [6.76, 3.27, 8.34], [6.87, 6.69, 1.54], [10.18, 7.39, 9.21], [4.09, 6.77, 1.83], [5.44, 3.29, 5.97], [3.9, 3.31, 9.67], [5.05, 0.63, 6.86], [6.17, 1.1, 9.87], [0.65, 10.09, 9.85], [8.34, 1.76, 2.2], [3.89, 8.04, 5.59], [9.72, 4.58, 1.17], [4.98, 9.09, 8.53], [6.67, 3.67, 0.59], [8.66, 10.02, 10.58], [5.69, 9.28, 0.44], [8.58, 6.27, 6.32], [7.99, 4.13, 3.64], [2.58, 2.43, 6.97], [4.61, 6.1, 9.9], [10.63, 1.32, 5.22], [4.62, 1.57, 1.37], [7.97, 0.23, 7.91], [8.44, 3.28, 6.25], [10.49, 10.11, 7.41], [2.65, 10.61, 4.3], [5.33, 4.22, 2.81], [10.68, 10.07, 1.9], [0.01, 2.43, 2.71], [2.55, 4.19, 1.83]], "Zn": [[6.67, 10.26, 4.2], [10.46, 6.37, 5.55], [8.74, 10.73, 1.63], [2.6, 5.75, 9.29]]}}, "density": {"method": "The volume that VASP's r²SCAN+rVV10 gave after the learned potential's quench.", "known_error": "It was 4% from the measured density (root mean square) in 45 oxide glasses and dense films.", "g_per_cm3": 6.41}, "thermal_conductivity": {"method": "Calculated by the harmonic theory of Allen and Feldman, in r²SCAN+rVV10 without spin, by our plane-wave PAW DFT code. That relaxed the cell's atoms again at its volume, to 0.003 eV/Å, and found its force constants by perturbation theory, at 500 eV and Γ. They were interpolated to 4×4×4 wavevectors, with the long-ranged forces of the Born charges. A mode's diffusivity sums its couplings to the others by the heat flux, and we gave that sum's delta function a Gaussian's standard deviation of 1 meV, which is four spacings of the lower half of the modes. The modes have Bose–Einstein statistics, and the structure is frozen at every temperature. Anharmonicity, the long free paths of sound waves, any electrons' heat and a film's interfaces are left out.", "known_error": "It usually reads low, and it failed its check on films. For about 55 bulk oxide glasses at room temperature, it gave a median 0.8 of the measured value, and 0.65 to 1.1 for eight in ten. About a quarter of those were measured as diffusivities, which we multiplied by our own heat capacities. For 19 oxide and nitride films the median was 0.8 too, but that range was 0.5 to 1.6, and it predicted the changes between one laboratory's films no better than assuming none. In–Zn and In–Ga–Zn oxides read 0.45 to 0.75, and no oxide of Hf or Zr could be checked. Other temperatures are nearly unchecked, and the cold values can be much lower still, as Si₃N₄'s was at 100 K.", "at_300_k_w_per_m_k": 0.787, "along_x_y_and_z_at_300_k_w_per_m_k": [0.834, 0.768, 0.758], "by_temperature_w_per_m_k": {"100 K": 0.451, "150 K": 0.587, "200 K": 0.68, "250 K": 0.743, "300 K": 0.787, "400 K": 0.839, "500 K": 0.867, "600 K": 0.883}}, "dielectric_response": {"method": "Perturbation theory in r²SCAN+rVV10 by our DFT code, on a shifted 2×2×2 mesh, with the ions' part from the harmonic modes at Γ. One soft mode can dominate that part in a cell.", "known_error": "These weren't themselves checked against measurements. In 356 oxide cells both constants were a median 2% above those of a method in VASP, whose static constant erred by about 25% against measured oxides. That one was 1.6 to 1.8 times too high for five of nine films with much La or Zr, and only 0.4 to 0.6 of the four highest measured constants, those of Nb₂O₅, SrTa₂O₆, LaLuO₃ and a bismuth borate.", "electronic_dielectric_constant": 4.25, "static_dielectric_constant": 13.9, "mean_born_charges_e": {"Ga": 2.86, "In": 3.27, "O": -2.1, "Zn": 2.16}}, "run_times": ["r²SCAN+rVV10 relaxation, perturbation theory with a field and Allen–Feldman sums in our DFT code (98 atoms): 646 s on 16 vCPUs (AMD EPYC)."]}